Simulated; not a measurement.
{"material": "amorphous SiO₂/largely crystalline HfO₂ with an oxide layer of 75% Tl and 25% Ti", "family": "dipole layers between amorphous silica and largely crystalline hafnia", "design": {"dopant": "Tl", "codopant": "Ti", "share": 25}, "added_cations_1e14_per_cm2": {"Ti": 1.81, "Tl": 5.44}, "method": "Learned potentials made this structure. NEP89 quenched the two films, and PET-MAD relaxed them, and then, with every mass set to 25 u, melted the middle of the stack at 5000 K, held it at 3200 K for 4.5 ps, cooled it to 1400 K in 9 ps and then to 100 K, and relaxed it. r²SCAN at 500 eV (PAW, Γ point, dipole correction) then relaxed it for up to 12 steps, towards 0.12 eV/Å. Atoms tagged 0 stayed where the potentials put them, and those tagged 2 moved as one body. The undoped stacks' and crystalline oxides' values were calculated beforehand in the DFT code, with the same PAW files. A threshold shift is the vacuum step of a blank, which is the same stack with a layer of HfO₂, less this stack's.", "check_against_measurements": "This method missed its check: for six elements, differences between mean shifts were 0.32 V off, where 0.25 was allowed and predicting no change gives 0.44. That supports a large change's direction, and not its size. The other quantities are unchecked. Measured with Ti alone, in other stacks: about +0.25 V for 1 nm of its oxide (Maeng et al., Applied Physics Letters 96, 082905, 2010). No measured shift was compared for Tl.", "limits": "There is no silicon channel, gate metal or fixed charge, and the layer was put at the interface by hand. The potentials have no explicit long-range electrostatics. PET-MAD's energies favour large dipoles more than r²SCAN's do, so it probably exaggerates differences between layers. The slab's free faces can set its gap. The melt's height is fixed by an assumed volume for each oxide, which the added thickness mostly repeats.", "note": "This is one small glass. Its step scatters from glass to glass by 0.6 to 1.2 V, depending on the layer, so only the mean of many is a prediction. A state's shares are as the DFT code divides it among the atoms, and another division would give other shares.", "zero_of_the_shifts": "The blank only adds HfO₂ to HfO₂, which should shift nothing, yet its vacuum step lies 0.26 ± 0.05 V from that of the stack with no layer, for an unknown cause. So the zero of these shifts is unsure by about that much, and those from the blank were mostly more negative than the measured ones.", "threshold_shift_of_all_cells_V": {"mean": -0.962, "standard_error": 0.072, "cells": 125, "mean_from_the_stack_with_no_layer": -0.69}, "r2SCAN": {"vacuum_step_hafnia_less_silica_eV": 1.134, "slab_gap_eV": 2.39, "highest_filled_state_shares": {"O": 0.67, "Si": 0.0, "Hf": 0.04, "Tl": 0.27, "Ti": 0.01}, "lowest_empty_state_shares": {"O": 0.39, "Si": 0.04, "Hf": 0.0, "Tl": 0.56, "Ti": 0.0}, "threshold_shift_V": -2.15, "largest_force_left_eV_per_angstrom": 0.086, "dopants": {"Ti": {"effective_coordination_number": 4.17, "oxygen_bond_angstrom": 1.864, "share_of_its_oxygens_on_Si": 0.1, "share_of_its_oxygens_on_Hf": 0.9}, "Tl": {"effective_coordination_number": 3.87, "oxygen_bond_angstrom": 2.713, "share_of_its_oxygens_on_Si": 0.39, "share_of_its_oxygens_on_Hf": 0.61}}, "Si_O_Si_bridges": 47, "oxygens_on_one_Si": 2, "O_O_bonds": 0}, "structure_from_the_learned_potentials": {"cell_angstrom": [10.5, 10.5, 29.0], "elements": "O Si O O O Si Si Si Si O O Si O O O O Si O O O O O O Si O Si O O O O O Si O O O O Si O O Si O O Si O Si Si O O O Si Si Si Si O Si Si O Si O O O Si Si O O O O O O O O O O Hf O O O Hf Hf Hf O O O Hf O O O O Hf Hf Hf Hf O Hf Hf O O O O O Hf Hf O O O Hf Hf Hf O O O O O O O Hf O O O O O O O Hf O O Hf Hf Hf O O Hf O O O O Hf O O O O O O Hf O Tl O O O Ti Tl Tl O Ti Tl Tl Tl O O", "tags": "100111011111110000011000110101110111101010111000010100011101000001110001222211122121211111112122112221212221222211121112211212122111221122112212111111111111111", "positions_angstrom": [[4.82, 10.039, 11.851], [4.524, 10.298, 5.764], [1.972, 4.996, 6.31], [3.263, 10.445, 9.801], [2.161, 4.978, 10.635], [4.015, 2.849, 12.02], [3.104, 3.962, 6.88], [9.987, 6.412, 12.109], [5.889, 9.133, 11.042], [0.863, 8.592, 10.166], [8.589, 6.145, 12.864], [0.68, 9.078, 11.709], [3.126, 1.503, 11.99], [7.354, 3.337, 10.54], [4.598, 0.019, 7.402], [3.506, 0.895, 5.101], [0.924, 6.164, 6.775], [7.426, 4.479, 6.157], [9.435, 8.549, 8.474], [7.984, 1.373, 12.032], [7.439, 9.485, 11.294], [1.912, 10.171, 6.706], [0.801, 6.593, 8.344], [9.848, 1.529, 6.108], [3.067, 1.485, 17.821], [7.409, 5.18, 13.476], [3.828, 8.836, 5.54], [9.204, 2.066, 16.289], [4.62, 3.964, 6.213], [3.06, 3.914, 12.81], [4.544, 5.919, 10.297], [10.442, 7.554, 9.334], [3.237, 8.404, 8.058], [5.556, 2.532, 12.476], [6.085, 5.32, 12.497], [2.724, 6.592, 12.847], [3.317, 0.009, 11.438], [7.57, 10.186, 7.357], [7.878, 3.641, 13.153], [2.565, 8.672, 6.584], [10.019, 10.229, 11.808], [9.697, 3.078, 6.515], [7.119, 2.737, 12.05], [5.8, 7.682, 11.687], [5.87, 6.191, 11.159], [2.15, 1.126, 5.984], [9.974, 0.565, 7.421], [9.91, 5.659, 6.391], [6.497, 2.114, 6.744], [3.58, 4.709, 9.893], [7.138, 0.727, 6.174], [8.568, 0.123, 11.214], [8.919, 4.444, 6.863], [8.658, 4.427, 8.482], [4.135, 9.626, 8.687], [7.302, 4.48, 9.398], [5.475, 9.122, 9.471], [2.186, 5.258, 12.301], [6.092, 4.233, 8.359], [2.122, 9.66, 12.129], [2.488, 2.455, 6.88], [8.942, 10.105, 8.24], [6.124, 3.7, 6.816], [1.508, 7.546, 6.101], [8.492, 1.073, 5.329], [7.102, 5.903, 10.125], [8.776, 0.422, 9.635], [9.78, 6.57, 10.473], [3.309, 4.565, 8.345], [6.03, 0.002, 5.228], [0.724, 1.404, 5.251], [4.192, 3.331, 10.473], [3.662, 2.791, 22.081], [5.412, 3.908, 22.362], [0.165, 5.318, 21.881], [5.405, 5.279, 23.831], [6.386, 6.621, 18.637], [7.092, 0.399, 19.7], [7.281, 5.291, 19.771], [7.165, 1.325, 23.472], [7.162, 0.068, 21.89], [8.495, 7.028, 16.83], [1.911, 0.029, 23.844], [2.866, 10.436, 16.433], [7.159, 8.042, 22.073], [7.268, 1.618, 18.069], [1.939, 9.413, 20.221], [9.052, 9.411, 20.156], [2.025, 8.132, 18.61], [3.681, 0.419, 19.788], [0.083, 5.614, 19.654], [1.823, 2.935, 18.636], [3.65, 5.319, 21.881], [8.845, 2.82, 18.299], [8.915, 3.907, 22.365], [8.908, 5.282, 23.832], [5.34, 1.421, 19.838], [5.397, 4.51, 20.214], [8.917, 0.029, 23.842], [5.412, 0.03, 23.845], [5.409, 9.16, 22.372], [3.552, 5.375, 19.731], [3.659, 0.067, 21.888], [0.188, 1.667, 18.204], [0.164, 2.792, 22.083], [3.655, 6.57, 23.466], [1.912, 3.909, 22.369], [0.153, 0.371, 19.87], [0.164, 0.07, 21.884], [0.158, 8.044, 22.076], [5.416, 2.472, 23.892], [1.904, 7.722, 23.896], [8.939, 4.1, 20.176], [3.815, 7.072, 18.663], [0.343, 9.702, 18.208], [3.663, 1.322, 23.472], [9.156, 9.576, 16.411], [7.18, 9.375, 18.296], [8.895, 1.468, 19.951], [1.915, 2.472, 23.899], [5.41, 7.72, 23.894], [0.304, 7.125, 18.142], [0.108, 7.843, 12.591], [7.157, 6.572, 23.461], [4.339, 0.018, 15.289], [7.155, 5.318, 21.877], [5.409, 8.33, 18.302], [8.91, 9.16, 22.368], [0.164, 1.321, 23.472], [5.812, 7.582, 16.433], [1.832, 6.604, 20.014], [9.115, 8.398, 18.272], [7.166, 2.793, 22.078], [8.905, 7.722, 23.893], [2.216, 8.501, 16.53], [1.871, 4.133, 20.278], [1.908, 9.16, 22.369], [3.658, 8.043, 22.082], [3.748, 9.606, 18.194], [3.278, 4.236, 18.135], [1.909, 5.28, 23.843], [8.913, 2.472, 23.899], [0.19, 4.2, 18.168], [0.158, 6.574, 23.466], [5.378, 9.342, 20.215], [0.326, 3.407, 15.16], [8.838, 6.691, 19.676], [7.068, 5.402, 14.994], [1.143, 0.671, 15.592], [7.009, 6.188, 16.742], [0.244, 3.141, 10.191], [6.895, 0.216, 15.513], [0.499, 5.163, 12.46], [10.19, 0.512, 16.643], [0.538, 7.092, 15.504], [5.247, 2.882, 17.081], [4.291, 7.986, 14.373], [1.926, 1.504, 20.126], [7.573, 4.467, 17.876]]}, "structure_after_r2SCAN": {"cell_angstrom": [10.5, 10.5, 29.0], "elements": "O Si O O O Si Si Si Si O O Si O O O O Si O O O O O O Si O Si O O O O O Si O O O O Si O O Si O O Si O Si Si O O O Si Si Si Si O Si Si O Si O O O Si Si O O O O O O O O O O Hf O O O Hf Hf Hf O O O Hf O O O O Hf Hf Hf Hf O Hf Hf O O O O O Hf Hf O O O Hf Hf Hf O O O O O O O Hf O O O O O O O Hf O O Hf Hf Hf O O Hf O O O O Hf O O O O O O Hf O Tl O O O Ti Tl Tl O Ti Tl Tl Tl O O", "tags": "100111011111110000011000110101110111101010111000010100011101000001110001222211122121211111112122112221212221222211121112211212122111221122112212111111111111111", "positions_angstrom": [[4.829, 10.047, 11.833], [4.524, 10.298, 5.764], [1.972, 4.996, 6.31], [3.272, 10.46, 9.795], [2.169, 4.954, 10.619], [4.038, 2.855, 12.015], [3.104, 3.962, 6.88], [10.033, 6.437, 12.123], [5.887, 9.122, 11.042], [0.872, 8.609, 10.156], [8.63, 6.143, 12.832], [0.692, 9.095, 11.704], [3.138, 1.517, 12.007], [7.35, 3.342, 10.543], [4.598, 0.019, 7.402], [3.506, 0.895, 5.101], [0.924, 6.164, 6.775], [7.426, 4.479, 6.157], [9.435, 8.549, 8.474], [7.998, 1.384, 12.014], [7.435, 9.485, 11.277], [1.912, 10.171, 6.706], [0.801, 6.593, 8.344], [9.848, 1.529, 6.108], [3.457, 1.626, 17.805], [7.476, 5.191, 13.506], [3.828, 8.836, 5.54], [9.586, 2.175, 16.298], [4.62, 3.964, 6.213], [3.126, 3.969, 12.781], [4.582, 5.846, 10.319], [10.453, 7.561, 9.341], [3.237, 8.404, 8.058], [5.575, 2.544, 12.463], [6.135, 5.324, 12.539], [2.806, 6.684, 12.691], [3.331, 0.026, 11.442], [7.57, 10.186, 7.357], [7.916, 3.645, 13.159], [2.565, 8.672, 6.584], [10.018, 10.234, 11.791], [9.697, 3.078, 6.515], [7.138, 2.751, 12.065], [5.796, 7.673, 11.672], [5.892, 6.171, 11.193], [2.15, 1.126, 5.984], [9.974, 0.565, 7.421], [9.91, 5.659, 6.391], [6.497, 2.114, 6.744], [3.589, 4.67, 9.895], [7.138, 0.727, 6.174], [8.562, 0.123, 11.208], [8.919, 4.444, 6.863], [8.658, 4.427, 8.482], [4.135, 9.626, 8.687], [7.306, 4.482, 9.403], [5.471, 9.111, 9.462], [2.25, 5.316, 12.271], [6.092, 4.233, 8.359], [2.118, 9.7, 12.116], [2.488, 2.455, 6.88], [8.942, 10.105, 8.24], [6.124, 3.7, 6.816], [1.508, 7.546, 6.101], [8.492, 1.073, 5.329], [7.116, 5.903, 10.134], [8.763, 0.418, 9.626], [9.817, 6.579, 10.484], [3.309, 4.565, 8.345], [6.03, 0.002, 5.228], [0.724, 1.404, 5.251], [4.18, 3.272, 10.442], [4.053, 2.942, 22.094], [5.803, 4.058, 22.376], [0.556, 5.468, 21.894], [5.796, 5.429, 23.844], [6.785, 6.779, 18.658], [7.478, 0.532, 19.721], [7.663, 5.426, 19.789], [7.556, 1.475, 23.485], [7.554, 0.219, 21.903], [8.855, 7.139, 16.821], [2.302, 0.179, 23.857], [3.243, 10.55, 16.441], [7.55, 8.192, 22.086], [7.661, 1.738, 18.074], [2.33, 9.558, 20.226], [9.437, 9.552, 20.16], [2.411, 8.262, 18.636], [4.067, 0.56, 19.806], [0.47, 5.741, 19.666], [2.222, 3.076, 18.635], [4.041, 5.469, 21.894], [9.226, 2.948, 18.326], [9.306, 4.057, 22.378], [9.3, 5.432, 23.845], [5.727, 1.558, 19.844], [5.782, 4.658, 20.213], [9.308, 0.18, 23.855], [5.803, 0.18, 23.858], [5.8, 9.31, 22.385], [3.937, 5.511, 19.75], [4.05, 0.218, 21.901], [0.572, 1.804, 18.216], [0.555, 2.942, 22.096], [4.046, 6.72, 23.479], [2.304, 4.06, 22.382], [0.546, 0.515, 19.888], [0.555, 0.22, 21.897], [0.549, 8.194, 22.089], [5.807, 2.622, 23.905], [2.296, 7.872, 23.909], [9.33, 4.245, 20.175], [4.211, 7.214, 18.701], [0.716, 9.834, 18.226], [4.054, 1.473, 23.485], [9.58, 9.672, 16.409], [7.575, 9.514, 18.291], [9.284, 1.614, 19.967], [2.306, 2.622, 23.912], [5.801, 7.87, 23.907], [0.682, 7.254, 18.149], [0.134, 7.868, 12.596], [7.548, 6.723, 23.474], [4.645, 0.014, 15.223], [7.546, 5.468, 21.89], [5.79, 8.477, 18.332], [9.301, 9.31, 22.381], [0.555, 1.471, 23.485], [6.176, 7.733, 16.458], [2.211, 6.745, 20.019], [9.491, 8.519, 18.304], [7.557, 2.943, 22.091], [9.296, 7.872, 23.906], [2.576, 8.62, 16.535], [2.257, 4.275, 20.278], [2.299, 9.31, 22.382], [4.049, 8.193, 22.095], [4.126, 9.737, 18.199], [3.657, 4.396, 18.133], [2.3, 5.43, 23.856], [9.304, 2.623, 23.912], [0.581, 4.335, 18.156], [0.549, 6.724, 23.479], [5.779, 9.489, 20.217], [0.756, 3.485, 15.256], [9.224, 6.826, 19.673], [7.235, 5.464, 15.031], [1.529, 0.828, 15.602], [7.354, 6.323, 16.78], [0.179, 3.172, 10.64], [7.332, 0.31, 15.678], [0.56, 5.195, 12.469], [10.587, 0.632, 16.666], [0.854, 7.16, 15.58], [5.629, 3.048, 17.087], [4.47, 7.97, 14.569], [2.321, 1.652, 20.13], [7.938, 4.598, 17.893]]}, "run_times": ["melt and quench of 2 cells with the learned potential PET-MAD, 64 runs (159 atoms): 1,997 to 5,311 s each on 4 vCPUs (AMD EPYC, Intel Xeon).", "r²SCAN relaxation, 125 runs (159 atoms): 112 to 1,273 s each on 16 vCPUs (AMD EPYC, Intel Xeon).", "HSE06 single point, 4 runs (159 atoms): 459 to 720 s each on 16 vCPUs (AMD EPYC)."]}